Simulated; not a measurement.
{"formula": "Na5Hf2F13", "space_group": "C2/m", "property": "point defect", "of": {"defect": "Ta on Hf's site"}, "method": {"name": "HSE06 supercell at one k-point, with the atoms held where r²SCAN left them after a search in PBEsol, and corrected for its size", "program": "VASP 6.6.1, with our DFT code for the band gap and the permittivities, and pydefect 0.10.1 for the correction"}, "notes": ["Charges from +1 to −1 were calculated, in a supercell of 60 atoms whose images lie 9.9 Å apart. There, at one mean-value k-point, away from Γ, VASP relaxed 13 defect structures with PBEsol, and then, with r²SCAN, the best at each charge that the defect held. A relaxation stops, often at its first step in the second functional, once it is predicted to gain under 4 meV more in the first or 8 meV in the second, and that gain is counted. One that runs out of steps may have up to 50 meV left. The size correction (after Kumagai and Oba) uses a static permittivity of 5.8 to 6.8 by axis.", "Where Ta has a partly filled d or f shell, its levels are less sure, since its structures and spins come from semilocal functionals, and a hybrid too can misplace such a shell.", "Each charge's spin was chosen at a k-point that splits degenerate levels, and in PBEsol unless another came close there, so a higher one may be the true one. Only the nearest neighbours are listed, so longer bonds may be left out.", "Spin–orbit coupling is left out, though it is strong in the 5d shell of Ta, so any level or spin that involves that shell is less sure.", "The remaining notes are on the crystal's structure and ground state.", "The gap of a halide in r²SCAN is typically 25 to 35% too narrow, by our tests."], "caution": "Some of these results are doubtful; see the notes after them.", "values": {"host_band_gap_eV": 9.02, "stable_charges": [1, 0, -1], "transition_levels": [{"charges": "+1/0", "above_valence_band_eV": 6.26, "below_conduction_band_eV": 2.76}, {"charges": "0/-1", "above_valence_band_eV": 8.03, "below_conduction_band_eV": 0.99}]}, "structure": {"cell": {"a": 11.526, "b": 5.476, "c": 8.376, "beta": 97.25}, "sites": [["Na", "2a", 0, 0, 0], ["Na", "4i", 0.164, 0, 0.4278], ["Na", "4i", 0.2777, 0, 0.8456], ["Hf", "4i", 0.4268, 0, 0.2558], ["F", "2d", 0, 0.5, 0.5], ["F", "8j", 0.0619, 0.2618, 0.2498], ["F", "8j", 0.1337, 0.2741, 0.9303], ["F", "8j", 0.1814, 0.2624, 0.6429]], "relaxed_in": "r²SCAN", "starting_structure": "a measured one from the Crystallography Open Database"}, "ground_state": {"method": "r²SCAN", "program": "our DFT code", "energy_above_hull_meV_per_atom": 0, "magnetic_order": "none"}, "notes_on_the_results": {"notes": ["VASP then ran HSE06 on three of the defect's structures and on the perfect cell, with the atoms held. Those are the states that were stable in r²SCAN or might become so, with any other spin that lay lowest in PBEsol but that neither of the two could hold, and the hybrid hasn't tested any other charge. The valence-band top is the perfect cell's highest level, moved by r²SCAN's step from its k-point to the true top, and the gap of 9.0 eV is HSE06's by our DFT code. These values leave out spin–orbit coupling, which hardly changes the ground state's gap.", "As the Fermi level rises through the gap, the defect's charge goes from +1 to 0, then −1. (+1/0) lies 6.26 eV above the valence-band top and 2.76 eV below the conduction-band bottom. (0/−1) lies 8.03 eV above the valence-band top and 0.99 eV below the conduction-band bottom.", "Counting from the valence-band top, the study from r²SCAN's energies, in the same gap, has (+1/0) at 6.31 eV; (0/−1) at 7.90 eV.", "At a charge of +1, it has 7 F at 1.95 to 2.02 Å, where Hf had 7 F at 2.04 to 2.11 Å. At a charge of 0, with one unpaired electron and 92% of the atoms' spin on one Ta, it has 7 F at 2.01 to 2.08 Å, where Hf had 7 F at 2.04 to 2.11 Å. At a charge of −1, with two unpaired electrons and 92% of the atoms' spin on one Ta, it has 7 F at 2.12 to 2.17 Å, where Hf had 7 F at 2.04 to 2.11 Å.", "In the study in r²SCAN, the last electron at a charge of −1 is bound hardly more deeply, if at all, than one that traps itself in the perfect crystal, which gains 1.27 eV with its self-interaction avoided. So it may belong or pass to the host, and that charge may not be stable. HSE06 often makes so wide a gap too narrow, by a few tenths of an eV or, in the widest, by over 2 eV, so levels may lie further from one edge or both than is given, and one just inside the true gap may be missed."], "on_the_method": {"known_error": "Twenty donors' levels were 0.13 eV from measured ones on average, but the eight deeper than 0.1 eV were 0.3 off and the worst 1.2."}}, "run_times": {"this_property": ["Our DFT code, r²SCAN single point (20 atoms, 36 k-points): 10 s on 4 vCPUs (Intel Xeon).", "Our DFT code, HSE06 single point with band energies (20 atoms, 30 k-points, bands at 2 k-points): 86 s on 16 vCPUs (Intel Xeon).", "Our DFT code, r²SCAN single point with band energies (20 atoms, 72 k-points, bands at 4 k-points): 13 s on 4 vCPUs (Intel Xeon).", "Our DFT code, r²SCAN DFPT Γ-point phonons, permittivity and Born charges with their ground state (20 atoms, 36 k-points, further k-points of its own for the field's response): 45 s on 16 vCPUs (Intel Xeon).", "pydefect, finite-size charge corrections, 14 runs: 1 to 2 s each on 4 vCPUs (AMD EPYC), summing to 25 s.", "Its runs, timed or not, include those on the perfect crystal, and the semilocal search for the defect's structures."]}}